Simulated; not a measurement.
{"formula": "AgRuF6", "space_group": "F-43m", "property": "band gap", "method": {"name": "HSE06, without phonons or spin–orbit coupling", "program": "dft", "known_error": "In our one test on a magnet of a 4d or 5d metal HSE06's gap was about 2 eV wider than the measured one, and in 44 magnetic insulators of 3d metals it missed by 0.7 eV on average."}, "notes": ["Whether the gap is direct is judged in the zone of the magnetic cell, which is twice as large as the crystal's primitive cell and folds its bands.", "Excitations within a partly filled d shell can absorb light far below this gap.", "The remaining notes are on the crystal's structure and ground state.", "r²SCAN can choose the wrong magnetic order, or give one to a crystal that really has none."], "caution": "The crystal's structure or ground state is in some doubt; see the notes after the results.", "values": {"band_gap_eV": 3.05, "gap_type": "indirect", "least_direct_gap_eV": 3.13}, "structure": {"cell": {"a": 7.846}, "sites": [["Ag", "4a", 0, 0, 0], ["Ru", "4c", 0.25, 0.25, 0.25], ["F", "24g", 0.488, 0.25, 0.25]], "relaxed_in": "r²SCAN", "starting_structure": "a calculated one from the Open Quantum Materials Database"}, "ground_state": {"method": "r²SCAN", "program": "dft", "energy_above_hull_meV_per_atom": 69, "band_gap_eV": 1.63, "magnetic_order": "antiferromagnetic"}, "notes_on_the_results": {"notes": ["The remaining notes are on the crystal's structure and ground state.", "The crystal lies 69 meV per atom above another structure of this formula, one from Alexandria in space group R-3.", "In its magnetic order, a distortion strains the crystal by up to 0.2%, which is averaged out in the structure that is given.", "The ground state leaves out spin–orbit coupling, which is strong on Ru, and can change or remove the moments, and with them the order and any gap."]}, "run_times": {"this_property": ["HSE06 single point with band energies (16 atoms, 32 k-points, bands at 1 k-point, spin-polarised): 32 s on 16 vCPUs (Intel Xeon)."]}}